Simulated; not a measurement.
{"formula": "La5FeRe3O16", "space_group": "P-1", "property": "Bader charges", "method": {"name": "r²SCAN+U (U = 2.5 eV on Fe), with Bader's analysis of the density", "program": "our DFT code", "known_error": "In our tests on over 100 crystals, our DFT code's and VASP's mean charges of an element differed by 0.01 e in the median, and by about 0.3 e at most, in perchlorates, where our DFT code's match a calculation with all the electrons."}, "notes": ["Sites are numbered by element in the order of the structure's list, and are given only where an element's atoms differ by 0.05 e or more.", "A Bader charge is not an oxidation state: in a salt it's usually smaller, and in an alloy it also counts how the atoms share the space.", "Our own script averages the atoms' charges, and gives any maximum of the density on a bond between two like atoms of a non-metal or metalloid to those atoms.", "The values leave out spin–orbit coupling.", "The remaining notes are on the crystal's structure and ground state.", "The magnetic orders were compared without spin–orbit coupling, which is strong on Re, and can change which is lowest.", "r²SCAN+U can choose the wrong magnetic order, or give one to a crystal that really has none."], "caution": "The crystal's structure or ground state is in some doubt; see the notes after the results.", "structure": {"cell": {"a": 5.638, "b": 5.635, "c": 10.271, "alpha": 93.43, "beta": 93.66, "gamma": 90.18}, "sites": [["La", "1a", 0, 0, 0], ["La", "2i", 0.0247, 0.5136, 0.698], ["La", "2i", 0.4959, 0.9677, 0.2946], ["Fe", "1h", 0.5, 0.5, 0.5], ["Re", "1b", 0, 0, 0.5], ["Re", "2i", 0.4446, 0.4449, 0.1037], ["O", "2i", 0.0738, 0.0725, 0.684], ["O", "2i", 0.1948, 0.6976, 0.5029], ["O", "2i", 0.2227, 0.2264, 0.1738], ["O", "2i", 0.2342, 0.7035, 0.1339], ["O", "2i", 0.283, 0.1798, 0.4646], ["O", "2i", 0.302, 0.7714, 0.8664], ["O", "2i", 0.306, 0.3099, 0.9359], ["O", "2i", 0.4539, 0.4546, 0.7032]], "relaxed_in": "r²SCAN+U (U = 2.5 eV on Fe)", "starting_structure": "a measured one from the Crystallography Open Database"}, "values": {"mean_charges_e": {"La": 2.2, "Fe": 1.49, "Re": 2.44, "O": -1.24}, "charges_of_unlike_sites_e": {"La1": 2.28, "La2": 2.18, "La3": 2.18, "Re1": 2.49, "Re2": 2.42, "O1": -1.23, "O2": -1.32, "O3": -1.25, "O4": -1.2, "O5": -1.27, "O6": -1.2, "O7": -1.14, "O8": -1.31}, "mean_basin_volumes_Å3": {"La": 17.8, "Fe": 9.1, "Re": 9.8, "O": 12.4}}, "ground_state": {"method": "r²SCAN+U", "program": "our DFT code", "energy_above_hull_meV_per_atom": 16, "magnetic_order": "ferrimagnetic", "kind_of_order_is_decided_in_this_method": false}, "notes_on_the_results": {"notes": ["The remaining notes are on the crystal's structure and ground state.", "The magnetic order is undecided, since the lowest states are too close to rank with confidence.", "The crystal has moments on Re, which has no U, and in our tests on such compounds the gap in r²SCAN+U was typically a third of HSE06's."]}, "run_times": {"this_property": ["Our DFT code, r²SCAN+U single point with Bader charges (25 atoms, 128 k-points, spin-polarised): 2.0 min on 16 vCPUs (AMD EPYC)."]}}